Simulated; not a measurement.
{"formula": "WAlB", "space_group": "Cmcm", "property": "optical response and colour of a metal", "method": {"name": "r²SCAN", "program": "dft", "known_error": "In our tests on 21 metals, its reflectance near 633 nm missed the measured one by 4 percentage points in the median, but by 19 to 28 in copper, TiN and AuAl₂, and in an earlier test by 38 in VN."}, "notes": ["The spectrum is that of independent particles, without local fields or spin–orbit coupling. The free electrons' damping isn't calculated, but taken as 0.1 eV. The transitions between bands are smeared by 0.1 eV, and their lifetimes, which would smooth peaks and dips, are left out.", "A reflectance is a flat surface's at normal incidence, and the colour is that of its mirror reflection in daylight. They and ε are means over polarisations. The film is free-standing and has that mean ε, and the sunlight is AM1.5G. The sphere is far smaller than the wavelength, and a value for a range is a mean over photon energy. The dip is the lowest clear local minimum from 390 to 750 nm, and its place is only rough.", "The lowest plasmon is taken as the first energy at which ε₁ rises through zero with an ε₂ under 2, or under 5 if that zero is sharp. The strongest peak of energy loss can lie far higher. Over 8 eV ε₁ often grazes zero, so the plasmon can be many eV wide, and another zero could have counted. Its energy hasn't been tested against measurement."], "structure": {"cell": {"a": 3.201, "b": 13.915, "c": 3.107}, "sites": [["W", "4c", 0, 0.0903, 0.25], ["Al", "4c", 0, 0.3, 0.25], ["B", "4c", 0, 0.4656, 0.25]], "relaxed_in": "r²SCAN", "starting_structure": "a calculated one from the Materials Project"}, "values": {"unscreened_plasma_energy_of_free_electrons_eV": 3.5, "least_unscreened_plasma_energy_over_polarisations_eV": 2.19, "polarisation_of_plasmon_and_onset": "along a", "lowest_plasmon_eV": 22.29, "interband_onset_eV": null, "reflectance_percent": {"450 nm": 45, "550 nm": 40, "633 nm": 38, "650 nm": 38}, "permittivity_at_633_nm": {"ε1": 13, "ε2": 9.5}, "dip_in_reflectance": {"wavelength_nm": 630, "reflectance_percent": 38}, "interband_ε2": {"0.5 eV": 56, "0.75 eV": 33, "1 eV": 19, "1.25 eV": 13, "1.5 eV": 9.4, "2 eV": 9.5, "3 eV": 18, "5 eV": 18}, "colour_CIELAB": {"L*": 69, "a*": 0, "b*": -6, "C*": 6}, "sunlight_absorbed_by_an_opaque_piece_percent": 52, "daylight_through_a_10_nm_film_percent": 32, "width_of_hyperbolic_range_eV": 0.08, "absorption_of_a_small_sphere_in_water_um2_per_um3": {"400 to 700 nm": 7.2, "700 to 1350 nm": 6.6}, "mean_interband_ε2_from_800_to_2500_nm": 23}, "ground_state": {"method": "r²SCAN", "program": "dft", "energy_above_hull_meV_per_atom": 0, "magnetic_order": "none"}, "notes_on_the_results": {"notes": ["The DFT code found the electrons' ground state again for the spectrum, with its own PAW datasets, at the structure that an earlier build had relaxed. Since the spectrum nears the absorption edge of a shell in those datasets' cores, the DFT code then generated new datasets on the fly, with more valence electrons, and repeated the SCF. The spectrum is from those. The spectrum's ε₁ includes, at each photon energy, the part from the empty bands above those that are summed, and from the atoms' cores where their datasets allow that.", "The free electrons' plasma energy is 3.50 eV (4.5 along a, 2.2 along b and 3.4 along c). The plasmon is given for light polarised along a, where the crystal conducts best. That polarisation's ε₁ first rises through zero at 1.77 eV, but with an ε₂ of 7.5 that is too damped to count as a plasmon. The lowest zero that is sharp, or has little loss, is the plasmon at 22.29 eV.", "Up to 8 eV, the mean ε₂ of the transitions between bands has a local peak of 21 at 3.8 eV. For light polarised along a, the ε₂ of the transitions between bands is already over 1 at 0.3 eV, the lowest energy that is looked at, so no onset is given. A clear window, in which it stays under 1 just above the plasmon, is looked for only where the plasmon lies under 5 eV.", "At 633 nm, by axis, ε is 3.8 + 7.0i along a, 22 + 12i along b and 13 + 9.0i along c. Depending on the polarisation, it reflects 30% along a, 46% along b and 38% along c, a contrast of 16 points.", "Between 0.5 and 5 eV, a small sphere of it in water absorbs with its most prominent peak at 1.68 eV, where its cross-section for each volume is 10 μm² per μm³ and ε is −2.1 + 8.0i for the polarisation that absorbs most. By 5 eV that cross-section has risen further, to 28. The sphere's plasmon needs ε₁ near −3.5 and a small ε₂.", "From 1.30 eV to 1.38 eV the crystal is hyperbolic: ε₁ is negative for one polarisation and positive for another, and in both larger in size than ε₂. The loss matters least at 1.32 eV, where ε is −14 + 12i along a, 12 + 10i along b and 6.1 + 13i along c. Its lower end is set by the positive ε₁, where ε is 11 + 11i along b. Its upper end is set by the negative ε₁, where ε is −11 + 11i along a."]}, "run_times": {"this_property": ["r²SCAN single point with independent-particle optics (6 atoms, 880 k-points, 35 empty bands, k·p interpolation between 440 of the k-points): 55 s on 16 vCPUs (Intel Xeon)."]}}